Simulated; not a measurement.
{"formula": "Li2GeO3", "space_group": "Cmc2_1", "property": "the optical frequencies, with the atoms that move in each", "method": {"name": "lattice dynamics at Γ, starting from the crystal as relaxed in r²SCAN+D3", "program": "our DFT code", "run_in": "r²SCAN+D3", "as_run": ["Our DFT code calculated the vibrations at Γ by perturbation theory in r²SCAN+D3, for the relaxed crystal."], "in_general": "The harmonic frequencies at the zone centre of the primitive cell are calculated in the ground state's own method and magnetic order, for a metal or an insulator. They leave out the longitudinal shift, anharmonicity and the rest of the zone, so they can't show that a crystal is stable. Against 15 or more crystals' measurements, r²SCAN's and HSE06's highest frequency was typically 2 or 3% off, more if soft. Our DFT code gives the force constants, or VASP the forces on displaced atoms, from which our own scripts take them. The scripts impose the crystal's symmetry and the acoustic sum rule, and find the modes."}, "notes": ["Our DFT code calculated the vibrations at Γ by perturbation theory in r²SCAN+D3, for the relaxed crystal."], "structure": {"cell": {"a": 9.529, "b": 5.413, "c": 4.824}, "sites": [["Li", "8b", 0.1753, 0.159, 0], ["Ge", "4a", 0, 0.32, 0.4926], ["O", "4a", 0, 0.3639, 0.8652], ["O", "8b", 0.1539, 0.1803, 0.3975]], "relaxed_in": "r²SCAN+D3", "starting_structure": "a measured one from the Crystallography Open Database"}, "values": {"lowest_optical_vibration_at_Γ_in_cm⁻¹": 155, "highest_vibration_at_Γ_without_the_longitudinal_shift_in_cm⁻¹": 817}, "notes_on_the_results": {"notes": ["Optical vibrations at Γ in cm⁻¹, each with the element that has the largest share of its kinetic energy: 155 (62% Ge), 173 (53% Ge), 252 (90% O), 256 (72% Ge), 262 (88% O), 269 (41% O), 287 (55% O), 297 (63% O), 307 (76% O), 327 (60% O), 358 (71% Li), 380 (74% Li), 384 (68% Li), 386 (52% Li), 398 (61% O), 404 (66% O), 409 (68% O), 453 (75% Li), 469 (76% Li), 476 (83% Li), 501 (79% O), 507 (82% Li), 519 (91% Li), 521 (91% Li), 522 (74% Li), 523 (78% Li), 568 (80% O), 684 (93% O), 726 (89% O), 801 (97% O), 817 (91% O), 817 (79% O), 817 (79% O). In a polar crystal these are the transverse frequencies.", "Each element's frequency in cm⁻¹, if one of its atoms moved in every primitive cell, all in step, with the other atoms held, as a root mean square over sites and directions: Li 437, Ge 364 and O 520. The root mean square of all the frequencies at Γ, with the three acoustic ones as zero, is 470 cm⁻¹."]}, "run_times": {"this_calculation": ["Our DFT code, r²SCAN+D3 DFPT Γ-point phonons with their ground state (12 atoms, 96 k-points): 1.8 min on 16 vCPUs (Intel Xeon)."]}}